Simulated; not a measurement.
{"fragment": "Ni(Me-amd)", "formula": "NiC4H9N2", "abbreviations": {"Me-amd": "N,N'-dimethylacetamidinate, C4H9N2"}, "face": "NiAl(100)", "about": "Part of a network of reactions for the thermal atomic layer deposition of NiAl on itself. The slab was cut from the crystal at rev-vdW-DF2's lattice (a = 2.881 Å), and is 8.6 Å thick, with its lowest 57% of atoms held and Al outermost. In rev-vdW-DF2 its surface energy is 26% above that of the lowest face that was tried, (110), at chemical potentials midway between those of the film's equilibria with its two neighbouring solids. In rev-vdW-DF2's tests of this slab with Cl, CO and an adatom, a finer k-mesh than the energies' moved an energy of adsorption by up to 0.02 eV (1.4%), a wider cell (where the site was the same) by 0.007 eV (0.4%), and more held layers by 0.03 eV (1.9%), where the percentages are of those energies' mean size.", "method": "Plane-wave PAW DFT. rev-vdW-DF2 made the structures and vibrations, from starts that learned potentials proposed, and r²SCAN+rVV10, optB88-vdW and RPBE are single points on those structures. optB88-vdW is close kin to rev-vdW-DF2, so their agreement shows little, and RPBE has no dispersion, so it binds large fragments too weakly. A star marks what is adsorbed. Each fragment is alone in its cell on a clean face, where a film that grows is crowded and rough. Energies are electronic, with no zero-point energy unless they say so. The slab is Al48Ni36, with its lowest 48 atoms held, in a cell of 1.00 nm² by 27.5 Å, with a dipole correction. Its k-mesh is 2×2 shifted for structures and 3×3 shifted for energies, which are extrapolated from a Gaussian smearing of 0.2 eV. Each energy had a search for lower electronic states. rev-vdW-DF2's also tested for a magnet, and the other methods have spin only where it found one. Free molecules and solids were relaxed in rev-vdW-DF2 too, in cells and meshes of their own, and each method has one cutoff for them and the slab. Atoms count as bonded within 1.22 times the sum of their covalent radii plus 0.1 Å, and hollows of different stacking aren't told apart. Wavenumbers are with the slab held still, so by the reduced mass the stretch of a bond to one of its atoms is too low, by up to about half where that atom is much the lighter.", "search": "The learned potential PET-MAD relaxed 112 starts, which were made by docking it at random sites. It then tried 96 changes to the lowest. Another learned potential relaxed 144 more starts. DFT relaxed 3 of the proposed structures.", "known_errors": ["Against 9 binding energies of H, O and small molecules on Ru, Rh and Ir, derived from measurements, the mean absolute error was 0.33 eV (29% of the mean size) in rev-vdW-DF2, 0.49 (43%) in r²SCAN+rVV10, 0.33 (29%) in optB88-vdW and 0.29 (25%) in RPBE. In rev-vdW-DF2, all of them were too strong. RPBE's error is mostly that of NH₃ and two alkanes, which it binds too weakly or not at all. In rev-vdW-DF2, 7 differences between them of over 0.2 eV (0.61 on average) were 25% off, and 100% had the right sign. So rev-vdW-DF2 missed our pass mark (0.2 eV and 25%, with differences under 50% off and 85% right in sign). Trends between faces are barely tested. No measured case had a halogen, a precursor or a large ligand, or was on Mo or a compound.", "In all 26 whole reactions that were checked against tabulated enthalpies (of metal halides, carbonyls and RuO₄), all four methods put the way from the gaseous precursor to the film too far uphill, by a mean 1.6 to 1.9 eV a molecule (47% to 57% of the mean size). Their spread doesn't show this error, and how it's shared among the steps is unknown.", "A random 75 early fragments were searched again, about three times as hard and from another seed. In rev-vdW-DF2 that found a state over 0.1 eV lower (3% of a mean formation energy) in 6 of them, by at most 0.8 eV. The larger ones among them had had about 50 to 65 starts on PET-MAD, where later ones have 112."], "first_starts_that_became_something_else_on_PET-MAD": {"NiH(CH3NC(CH3)NCH2)*": 1}, "formation_energy_eV": {"reaction": "Ni(solid) + 4 CH4(g) + 2 NH3(g) → Ni(Me-amd)* + 6.5 H2(g)", "rev-vdW-DF2": 1.59, "r²SCAN+rVV10": 2.2, "optB88-vdW": 1.36, "RPBE": 3.74, "range": "2.38 eV, 107% of their mean size (0.84 eV without RPBE)", "signs": "agree"}, "in_rev-vdW-DF2": {"bonded": "Ni to 4 Al and 1 Ni; N to 1 Al; C to 1 Al; N to 2 Al", "bonds_to_the_slab_Å": {"Ni1–Al(s)": [2.37, 2.38, 2.39, 2.4], "Ni1–Ni(s)": [2.72], "N6–Al(s)": [1.95], "C7–Al(s)": [2.16], "N12–Al(s)": [1.95, 2.09]}, "own_bonds_Å": {"Ni1–N6": 2.04, "C2–N6": 1.47, "N6–C7": 1.51, "C7–C8": 1.53, "C7–N12": 1.52, "N12–C13": 1.48}, "bader_charge_e": -3.4, "bader_charges_e": {"Ni1": -1.25, "C2": 0.31, "N6": -1.26, "C7": -0.02, "C8": 0.02, "N12": -1.47, "C13": 0.28}, "work_function_eV": {"clean": 4.22, "with_it": 3.75}, "d_band_centre_of_the_bonded_atoms_when_clean_eV": -1.98, "largest_move_of_a_slab_atom_Å": 0.22, "poses_and_their_eV_above_it_on_the_structures_mesh": [["Ni to 4 Al and 1 Ni; N to 1 Al; C to 1 Al; N to 2 Al", 0.0], ["Ni to 4 Al and 1 Ni; N to 1 Al (×2)", 0.24], ["Ni to 4 Al and 1 Ni; N to 1 Al (×2)", 0.35]], "structure_Å": "Ni1 0.00 0.00 1.27; C2 -2.33 -0.87 2.85; H3 -2.17 -0.48 3.86; H4 -3.38 -1.21 2.76; H5 -1.69 -1.76 2.73; N6 -1.97 0.10 1.81; C7 -2.82 1.35 1.75; C8 -3.63 1.60 3.01; H9 -4.18 2.55 2.91; H10 -4.39 0.82 3.16; H11 -3.03 1.66 3.93; N12 -1.91 2.53 1.45; C13 -1.29 3.13 2.65; H14 -0.78 2.36 3.26; H15 -0.54 3.87 2.34; H16 -2.03 3.65 3.28; Ni(s) 0.07 0.01 -1.45; Al(s) -1.92 -0.49 -0.05; Al(s) 0.56 -1.99 0.06; Al(s) 2.06 0.34 0.14; Al(s) -0.45 2.01 0.05; Al(s) -4.17 1.17 0.07; Al(s) -2.66 3.57 -0.01"}, "run_times": ["a search for a fragment's poses with the learned potential PET-MAD (100 atoms): 918 s on 16 vCPUs (Intel Xeon).", "relaxations with a learned potential, and not DFT (100 atoms): 33 s on one shared H100.", "rev-vdW-DF2 relaxation of a slab, 4 runs (84 to 100 atoms): 53 to 251 s each on 16 vCPUs (AMD EPYC, Intel Xeon).", "rev-vdW-DF2 single point on a slab, with a search for lower electronic states, 3 runs (84 to 100 atoms): 37 to 256 s each on 16 vCPUs (AMD EPYC, Intel Xeon).", "r²SCAN+rVV10 single point on a slab, with a search for lower electronic states, 2 runs (84 to 100 atoms): 130 to 292 s each on 16 vCPUs (AMD EPYC, Intel Xeon).", "optB88-vdW single point on a slab, with a search for lower electronic states, 2 runs (84 to 100 atoms): 55 to 73 s each on 16 vCPUs (AMD EPYC, Intel Xeon).", "RPBE single point on a slab, with a search for lower electronic states, 2 runs (84 to 100 atoms): 44 to 58 s each on 16 vCPUs (Intel Xeon).", "rev-vdW-DF2 force constants of an adsorbate by finite differences in the DFT code, 3 runs (100 atoms): 428 to 891 s each on 16 vCPUs (AMD EPYC)."]}